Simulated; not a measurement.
{"formula": "Pr2Co3Ge5", "space_group": "Ibam", "property": "magnetic ground state among collinear orders", "method": {"name": "r²SCAN", "program": "our DFT code", "known_error": "On metals of V to Ni other than oxides and halides in our tests, it told rightly whether a magnet has a net moment or is an antiferromagnet in 82 of 96, made strong magnets' net moments 14% too large on average, and gave moments to 13 of 22 that have no magnetic order. Its competing phases and elements may have used any of our builds. Put on one zero, their energies agreed within 0.13 meV per atom in nine of ten, but about one magnetic run in fifty ended in another state."}, "notes": ["The moments are spins alone, and a site's is that within a sphere whose radius is about 0.4 of its atom's shortest bond.", "A label such as Co1 counts that element's sites, in the structure's order.", "Moments that are too large can reverse the polarisation's sign, as they do in iron.", "Pr is calculated as trivalent, with its 4f electrons held in the core, so their moment and levels are left out. Its PAW file is pslibrary's, regenerated with an added f projector that was set by agreement with VASP.", "r²SCAN puts the magnetic metals Cr, Fe and Co too low in energy beside many of their compounds, so one that has been made can seem unstable, most of all where that element is among its competing phases.", "In our tests r²SCAN made most magnetic metals' net moments too large, a few by over half. A weak moment can be several times too large, and even a large one may not be real."], "caution": "Some of these results are doubtful; see the notes after them.", "values": {"magnetic_order_without_4f_moments": "ferromagnetic", "kind_of_order_is_decided_in_this_method": false, "net_moment_without_4f_moments_μB_per_formula_unit": 0.9, "magnetisation_without_4f_moments_T": 0.062, "site_moments_without_4f_moments_μB": {"Co1": 1.13}, "spin_polarisation_at_fermi_level_percent_without_4f_moments": -11, "list_of_orders": [{"order": "spins opposed in none of the Co1–Co1 pairs at 2.96 Å and half at 7.68 Å", "energy_meV_per_magnetic_atom": -0.2}, {"order": "parallel spins", "energy_meV_per_magnetic_atom": 0}, {"order": "spins opposed in none of the Co1–Co1 pairs at 2.96 Å and all at 7.68 Å", "energy_meV_per_magnetic_atom": 15.8}, {"order": "spins opposed in half of the Co1–Co1 pairs at 2.96 Å and none at 7.68 Å", "energy_meV_per_magnetic_atom": 26}, {"order": "spins opposed in all of the Co1–Co1 pairs at 2.96 Å and none at 7.68 Å", "energy_meV_per_magnetic_atom": 45}]}, "structure": {"cell": {"a": 9.754, "b": 11.865, "c": 5.92}, "sites": [["Pr", "8j", 0.2394, 0.3676, 0], ["Co", "4a", 0, 0, 0.25], ["Co", "8j", 0.1079, 0.6353, 0], ["Ge", "4b", 0.5, 0, 0.25], ["Ge", "8g", 0, 0.2377, 0.25], ["Ge", "8j", 0.1557, 0.0998, 0]], "relaxed_in": "r²SCAN", "starting_structure": "a calculated one from the Materials Project"}, "measured": ["Measurements find no magnetic order, down to 2 K (quoted by Anand et al., arXiv:1206.6549, 2012). The calculation holds the 4f electrons of Pr in the core, and so leaves out their moments."], "ground_state": {"method": "r²SCAN", "program": "our DFT code", "energy_above_hull_meV_per_atom": 11}, "notes_on_the_results": {"notes": ["By their coarse meshes of k-points, the list's energies can be several meV off.", "The polarisation is averaged over about 0.1 eV, and is negative since it favours the minority spin.", "The crystal's relaxation began in space group C2/c with 20 atoms in the primitive cell, and ended within 0.03 Å of the higher symmetry of space group Ibam.", "The magnetic order is undecided, since the lowest states are too close to rank with confidence. One of them has opposed spins and no net moment, and the values are for another.", "No state is clearly lower than this one, of those found from nine collinear starts. The list's distances and energies, per magnetic atom, are from rougher runs with fewer k-points, on the structure relaxed from parallel spins. With the two compared states relaxed and with the full k-points, the best other state lies 0.1 meV per magnetic atom lower. That is so slight that parallel spins are shown by convention. The list leaves out further states, from +28 up. The atoms that count as magnetic here are 1/3 of the Co."]}}